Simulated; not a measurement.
{"formula": "GdBiO2Br2", "space_group": "P4mm", "property": "magnetic ground state among collinear orders", "method": {"name": "r²SCAN+rVV10", "program": "dft", "known_error": "On compounds whose moments are Gd's in our tests, it told rightly whether a magnet has a net moment or is an antiferromagnet in 74 of 88, and gave a net moment to 14 of the 68 antiferromagnets. Its competing phases and elements may have used any of our builds. Put on one zero, their energies agreed within 0.13 meV per atom in nine of ten, but about one magnetic run in fifty ended in another state."}, "notes": ["The moments are spins alone, and a site's is that within a sphere whose radius is about 0.4 of its atom's shortest bond.", "The values with spin–orbit coupling rest on a further run, with no atom moved and the spins started along c. All the others leave it out.", "Without spin–orbit coupling, a wide gap in r²SCAN+rVV10 of an oxide of Bi is typically within about 10% of the measured edge of absorption.", "With spin–orbit coupling a gap in r²SCAN+rVV10 is usually too narrow, so it needn't be nearer the real one than the gap without."], "caution": "Some of these results are doubtful; see the notes after them.", "structure": {"cell": {"a": 3.905, "c": 8.024}, "sites": [["Gd", "1a", 0, 0, 0], ["Bi", "1b", 0.5, 0.5, 0.3], ["O", "2c", 0.5, 0, 0.1478], ["Br", "1a", 0, 0, 0.5027], ["Br", "1b", 0.5, 0.5, 0.8128]], "relaxed_in": "r²SCAN+rVV10", "starting_structure": "a calculated one, made by putting other elements into a structure from the Materials Project or the Crystallography Open Database and relaxing it with the learned potential PET-OMat"}, "values": {"magnetic_order": "antiferromagnetic", "kind_of_order_is_decided_in_this_method": true, "net_moment_μB_per_formula_unit": 0.0, "site_moments_μB": {"Gd": [6.86, -6.86]}, "with_spin_orbit": {"sizes_of_spin_moments_μB": {"Gd": 6.83}}, "without_it_on_the_same_k_points": {"sizes_of_spin_moments_μB": {"Gd": 6.86}}, "list_of_orders": [{"order": "the ground state's order (spins opposed in all of the Gd–Gd pairs at 3.91 Å and none at 8.02 Å)", "energy_meV_per_magnetic_atom": -1.4}, {"order": "spins opposed in all of the Gd–Gd pairs at 3.91 Å and all at 8.02 Å", "energy_meV_per_magnetic_atom": -1.4}, {"order": "spins opposed in half of the Gd–Gd pairs at 3.91 Å and all at 8.02 Å", "energy_meV_per_magnetic_atom": -0.9}, {"order": "spins opposed in half of the Gd–Gd pairs at 3.91 Å and none at 8.02 Å", "energy_meV_per_magnetic_atom": -0.9}, {"order": "parallel spins", "energy_meV_per_magnetic_atom": 0}]}, "ground_state": {"method": "r²SCAN+rVV10", "program": "dft", "energy_above_hull_meV_per_atom": 3}, "notes_on_the_results": {"notes": ["By their coarse meshes of k-points, the list's energies can be several meV off.", "The crystal's relaxation moved far from the starting structure.", "Spins are opposed in all of the Gd–Gd pairs at 3.91 Å and in none at 5.52 Å. The spins form alternating (110) layers, 2.8 Å apart.", "This is the lowest state found from ten collinear starts. The list's distances and energies, per Gd, are from rougher runs with fewer k-points, on the structure relaxed from parallel spins. With the full k-points, and relaxed only where that promised a gain, this state lies 1.4 meV per Gd below parallel spins. Relaxing this order promised next to no gain, so its structure is the one to which the parallel start relaxed. The list leaves out further states, from 0.0 up."]}}